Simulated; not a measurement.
{"formula": "Cs2Ca(SeO3)2", "space_group": "R-3m", "property": "spin–orbit splittings at the band edges", "method": {"name": "r²SCAN with spin–orbit coupling", "program": "dft", "known_error": "In our tests on 11 semiconductors with no atom heavier than tellurium, r²SCAN's split-off energies were typically 5% under the measured ones (in Carrier and Wei, arXiv:cond-mat/0403409), while its gaps are usually too narrow, and its spin splittings have had only one test against measurement (Sakano et al., arXiv:1205.3005)."}, "notes": ["The bands, and so the gap, were made self-consistent with spin–orbit coupling, with no atom moved.", "The crystal has an inversion, which with time reversal keeps every level twofold, so no band's spins are split.", "Coordinates of k are in the reciprocal axes of the conventional cell.", "The remaining notes are on the crystal's structure and ground state.", "The gap in r²SCAN is typically 20 to 30% too narrow, by our tests."], "values": {"r²SCAN_gap_without_the_coupling_eV": 4.94, "r²SCAN_gap_with_the_coupling_eV": 4.93, "valence_top_at": "near k = (0.22, 0, 1.47)", "conduction_bottom_at": "near k = (0.28, 0.28, 0)", "valence_spin_splitting_meV": 0, "valence_spin_splitting_coefficient_α_eV_Å": 0, "conduction_spin_splitting_meV": 0, "conduction_spin_splitting_coefficient_α_eV_Å": 0}, "structure": {"cell": {"a": 5.919, "c": 20.984}, "sites": [["Cs", "6c", 0, 0, 0.1994], ["Ca", "3a", 0, 0, 0], ["Se", "6c", 0, 0, 0.3707], ["O", "18h", 0.1512, 0.8488, 0.5959]], "relaxed_in": "r²SCAN", "starting_structure": "a calculated one, made by putting other elements into a structure from the Materials Project or the Crystallography Open Database and relaxing it with the learned potential PET-OMat"}, "ground_state": {"method": "r²SCAN", "program": "dft", "energy_above_hull_meV_per_atom": 0, "magnetic_order": "none"}, "notes_on_the_results": {"notes": ["Without the coupling, neither edge is a threefold level that lies clear of the other bands, so no split-off energy is given."]}, "run_times": {"this_property": ["r²SCAN+SOC single point with band energies (11 atoms, 50 k-points, with a search for the band edges over many further k-points): 8 s on 16 vCPUs (AMD EPYC)."]}}